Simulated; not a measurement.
{"title": "A matched pair for the selective deposition of HfO₂: Hf(NEtMe)₄, with SiMe₃(NMe₂) as the inhibitor, on Ru(0001) and on HfO₂", "precursor": "Hf(NEtMe)₄ [tetrakis(ethylmethylamido)hafnium]", "inhibitor": "SiMe₃(NMe₂) [(dimethylamino)trimethylsilane]", "co-reactant": "H₂O [water]", "series": ["Selective deposition: each precursor, after SiMe₃(NMe₂) [(dimethylamino)trimethylsilane], on two surfaces. The first is bare Ru(0001), and the second is amorphous HfO₂ with 6.7 OH per nm²", "Selective deposition: Hf(NEtMe)₄ [tetrakis(ethylmethylamido)hafnium], after each inhibitor, on two surfaces. The first is bare Ru(0001), and the second is amorphous HfO₂ with 6.7 OH per nm²"], "method": "Plane-wave PAW DFT, on periodic slabs. Learned potentials quenched any glass and proposed the poses and paths, and r²SCAN+rVV10 refined the lowest, so it gives the structures, bond lengths and charges. The other functionals' energies are single points on those structures, with hybrids only where the slab has a gap. A lower pose or path may exist, and only a few sorts of first reaction were searched. On a layer those were up to three sorts at what is left of the surface, and one attack on the inhibitor.", "known_errors": "Such calculations failed our test of whether they predict a measured selectivity. A kinetic rule, which we fixed beforehand, turned their energies into a call of growth on one surface, on the other, or with no selectivity. It was right for 22 of 50 published cases (44%), where always saying “no selectivity” is right for 25. Of the 25 selective cases it got 6 and had 3 backwards, and it called 9 of the other 25 selective. Where all the functionals agreed it was right for 19 of 38. On 24 further cases it got 11, as does that same guess. This tests the slabs, the energies and that rule together, and says nothing of any one energy's accuracy. The simpler comparisons of rates that are given here weren't tested themselves, and neither they nor the methods' agreement should be read as a forecast of whether or where a film grows. Each surface is one small, ideal patch, which is taken to stay as it is. A rate is that of the most reactive site that was found, however scarce, so a face with few such sites can seem as reactive as one with many. Steps, grain boundaries, dirt, later reactions, the precursor's decomposition in the gas and the growth of nuclei are left out, so a ratio of first steps' rates isn't a film's selectivity. This method's transition states missed our check against measurements: r²SCAN+rVV10 put 18 of 19, mostly of small molecules on silicon and metals, lower against the gas than experiments do, and was off by 0.38 eV on average (76% of their mean size, or 3.7 decades in a rate at 250 °C), and rev-vdW-DF2 by 0.30 eV (59%). A second check judged r²SCAN+rVV10's mean errors by pass marks that we fixed beforehand. Its measurements are mostly of small molecules, and its desorptions mostly of weakly bound ones, near 200 K. The 55 free-energy barriers to desorption from metals were 22% off, mostly too high, which passes, but is no better than guessing one value for all (rev-vdW-DF2 was 30% off, mostly too low, and misses). Without Au and Ag r²SCAN+rVV10's error is 32%, which would miss. The 31 on bare oxides and graphite were 18% off, which passes (rev-vdW-DF2 was 29% off, and misses). The 20 prefactors of desorption were 1.5 decades off, mostly too high, which only just passes, but is no better than guessing one value for all. The 16 free-energy barriers to a first reaction on metals were 26% off, mostly too low, which misses (rev-vdW-DF2 was 26% off, mostly too low, and misses). The 14 free-energy barriers to a layer's decomposition on metals were 51% off, mostly too high, which misses, and is no better than guessing one value for all (rev-vdW-DF2 was 50% off, and misses). The worst was four times too high, in a perfect layer that left its fragments no free site, and 3 more layers gave no value. The 10 chances that a precursor reacts at a collision were 4.2 decades off, too high in 8, which misses, and is no better than guessing one value for all (rev-vdW-DF2 was 4.0 decades off, too high in 8, and misses). About half of those references are our estimates from the dose that saturates a face, whereas the calculation is for its best site. The 12 chances that H₂ or CH₄ reacts at a collision with a metal were 1.6 decades off, too high in 12, which passes (rev-vdW-DF2 was 1.0 decades off, too high in 10, and passes). The 43 full layers' densities were 27% off, which misses. On metals the outcome was right for 42 of 43 molecules that react on heating, and 18 of 27 that leave whole, which misses. Another 5 of its slowest cases hadn't ended. No rate was checked for a precursor of Mo, Ru or Hf, on a native oxide, or for any precursor on a layer.", "definitions": "Energies are electronic ones, in eV, with no zero-point term. A binding energy, a top and a reaction energy count from the surface and the molecule apart, and are negative where they lie lower. A reaction's top is its highest saddle, or what stands in for one, and its products may lie higher still. Its barrier is that top above the whole molecule's bound state, as it's given. No barrier was searched between that state and the gas or a path's start, so the desorption barrier is taken as the binding's size. A reaction's values are those of the site where its path was followed, and its product may lie lower at another. A table of the fastest reaction's rates takes each method's own fastest at each temperature. But on a layer each reaction's way in from the gas was followed too, and gives the top where it's the harder step. A layer's loss counts from the intact layer, with any co-reactant apart. It's that of one of the better-held molecules, so a weaker one may go sooner, and the last ones later. A method that has no value for it is given r²SCAN+rVV10's in the fates. Those and the uptakes are a freshly dosed layer's, before any co-reactant. A star marks what is bound to the surface, and ·H a molecule or ligand that has taken up a hydrogen.", "rates": {"about": "Rates are by transition-state theory, from each named method's energies on r²SCAN+rVV10's structures, with a value for each temperature. The spread is the range of the methods' logarithms. rev-vdW-DF2 and optB88-vdW are close kin, so their agreement shows little. Gases are ideal, with their translation, rigid rotation, symmetry number and spin. Calculated vibrations are r²SCAN+rVV10's harmonic ones, of the whole molecule and of the surface's light atoms that it engages. A small imaginary one counts as real, and any under 50 cm⁻¹ is raised to that. Estimated vibrations come from a rule of ours, which turns a gas's rigid motions into soft vibrations and is fitted to calculated ones, so their prefactors are only typical ones. On 919 calculated states, most of them outside that fit, it misses the free energy's thermal part by 12% on average (about 13-fold in a rate at 280 °C), and by far more with bulky ligands, so it's shifted to match a like calculated state where there is one. For a bulky precursor that is bonded or reacting on an insulator's layer, that shift instead comes from fits of ours to how tightly its structure is held, made on about 4,000 calculated states. With each face left out in turn, they miss those states' thermal part by 5% on average (about threefold in a rate at 250 °C). They're less sure in the most crowded states, and at a top that is no saddle. On a conductor's layer the same fits are used, and are less sure, since they were made on insulators. They're corrected there by half of their mean miss on the clean face, for that precursor or else for others. Every site is taken to cover 0.2 nm², to match the calculated one, to ignore its neighbours and to trap each molecule that strikes it while it's empty. Desorption follows from that by detailed balance. “At once” marks a constant over kT/h, about 10¹³ s⁻¹, where this theory fails and no spread is given. A reaction's rate is how fast an unreacted site is converted for good, if that were its only reaction. A product can fall back until its by-product leaves, or until a further step uses it up, which is assumed to take a second. Only the time that a site spends unreacted is counted, so a rate can exceed that step's. A layer's group that leaves as a molecule counts as lost only once it's in the gas. An H atom that splits off an arriving molecule on a metal is assumed not to return. The rate includes the wait for a molecule, so it can't exceed the collisions, and methods that all reach that limit may still differ on the barrier. Tunnelling, other conformers and a weakly bound molecule's free gliding are left out, so the spread isn't the whole error. These are single steps on an ideal face, and not rates of growth.", "celsius": [150, 250, 350], "pressures_Pa": {"precursor": 10, "inhibitor": 100, "co-reactant": 100}}, "surfaces": {"Ru(0001)": {"is": "bare Ru(0001)", "work_function_eV": {"r²SCAN+rVV10": 5.15}}, "HfO₂": {"is": "amorphous HfO₂ with 6.7 OH per nm²", "note": "This is one patch of 1.2 nm² of one glass, whose sites differ from each other and from other patches'.", "slab's_band_edges_from_the_vacuum_eV": {"r²SCAN+rVV10": {"highest_filled": -5.69, "lowest_empty": -1.4}, "HSE06-D3(BJ)": {"highest_filled": -6.39, "lowest_empty": -1.07}}}}, "precursor_on_the_clean_surfaces": {"Ru(0001)": {"doubts": ["Some of these results are doubtful; see the notes after them."], "whole_molecule": {"held_by": "3 bonds between its Hf and the face's Ru and 3 bonds between its N and the face's Ru", "shortest_distances_Å": {"its Hf to the face's Ru": 2.86, "its N to the face's Ru": 2.24}, "its_most_stretched_bond": "Hf–N, by 5%", "bader_charge_of_the_bound_molecule_e": 0.02, "binding_energy_eV": {"r²SCAN+rVV10": -3.86, "rev-vdW-DF2": -3.09, "optB88-vdW": -3.1, "spread": "0.77 eV (20%)"}, "vibrations": "calculated", "desorption": {"log10_prefactor_per_second_at_250_C": 23.8, "log10_rate_constant_per_second": {"r²SCAN+rVV10": [-22.4, -13.5, -7.6], "rev-vdW-DF2": [-13.2, -6.1, -1.3], "optB88-vdW": [-13.3, -6.2, -1.4], "spread": [9.2, 7.4, 6.3]}}}, "fastest_reaction_by_r²SCAN+rVV10_at_250_C": {"equation": "Hf(NEtMe)₄ → C₁₂H₃₁HfN₄* + H*, by C–H scission", "doubts": ["Some of these results are doubtful; see the notes after them."], "sort": "scission of one of its C–H bonds", "lengths_at_its_top_Å": {"C–H, parting": 1.52}, "bader_charge_of_the_gas's_atoms_at_its_end_e": -0.46, "vibrations": "calculated", "log10_prefactor_per_second_at_250_C": 13.1, "notes_on_the_results": {"doubts": ["On its path the molecule comes near its periodic image, so the values include that contact."]}}, "other_reactions": [{"equation": "Hf(NEtMe)₄ → Hf(NEtMe)₃* + NEtMe*", "doubts": ["Some of these results are doubtful; see the notes after them."], "notes_on_the_results": {"doubts": ["At 250 °C its product mostly falls back.", "Its top is a saddle that a separate search of ours found, and wasn't converged again here.", "On its path the molecule comes near its periodic image, so the values include that contact."]}}], "notes_on_the_results": {"doubts": ["The bound molecule comes within 2.4 Å of its periodic image, so its energy includes that contact."]}}, "HfO₂": {"cell": "1.19 nm², 105 atoms before the gas, 1×1 k-points and 540 eV", "doubts": ["Some of these results are doubtful; see the notes after them."], "whole_molecule": {"held_by": "1 bond between its Hf and the face's O, 1 bond between its N and the face's Hf and 1 hydrogen bond between its N and the face's H", "shortest_distances_Å": {"its Hf to the face's O": 2.15, "its N to the face's Hf": 2.41, "its N to the face's H": 1.9}, "its_most_stretched_bond": "Hf–N, by 13%", "bader_charge_of_the_bound_molecule_e": 0.06, "binding_energy_eV": {"r²SCAN+rVV10": -2.19, "rev-vdW-DF2": -1.8, "optB88-vdW": -2.23, "HSE06-D3(BJ)": -2.26, "ωB97M-V": -2.36, "spread": "0.56 eV (26%)"}, "vibrations": "calculated", "desorption": {"log10_prefactor_per_second_at_250_C": 23.3, "log10_rate_constant_per_second": {"r²SCAN+rVV10": [-1.6, 3.2, 6.4], "rev-vdW-DF2": [3.2, 7.0, 9.6], "optB88-vdW": [-2.0, 2.9, 6.1], "HSE06-D3(BJ)": [-2.3, 2.6, 5.9], "ωB97M-V": [-3.5, 1.6, 5.1], "spread": [6.7, 5.4, 4.5]}}}, "fastest_reaction_by_r²SCAN+rVV10_at_250_C": {"equation": "O–H* + Hf(NEtMe)₄ → O–Hf(NEtMe)₃* + HNEtMe", "doubts": ["Some of these results are doubtful; see the notes after them."], "sort": "exchange of its NEtMe with the face's O–H", "lengths_at_its_top_Å": {"O–H, parting": 1.12, "H–N, forming": 1.46, "Hf–O, forming": 2.67}, "reaction_energy_with_the_by_product_in_the_gas_eV": {"r²SCAN+rVV10": -2.32, "rev-vdW-DF2": -1.95, "optB88-vdW": -2.33, "HSE06-D3(BJ)": -2.55, "ωB97M-V": -2.5, "spread": "0.60 eV (26%)"}, "vibrations": "calculated", "log10_prefactor_per_second_at_250_C": 12.3, "notes_on_the_results": {"doubts": ["On its path the molecule comes near its periodic image, so the values include that contact."]}}, "other_reactions": [{"equation": "Hf(NEtMe)₄ → HfC₁₂H₃₂N₄(H)*, with what it took from the face in brackets", "doubts": ["Its top is the highest structure on the lowest way through all that DFT's search calculated, and may be no true saddle."]}, {"equation": "Hf(NEtMe)₄ → Hf(NEtMe)₃* + NEtMe*", "notes_on_the_results": {"doubts": ["At 250 °C its product mostly falls back."]}}], "notes_on_the_results": {"doubts": ["The bound molecule comes within 2.6 Å of its periodic image, so its energy includes that contact.", "The face has rearranged under the bound molecule, in that 1 of its Hf–O bonds parted. The binding includes that, and no barrier to it was searched for."]}}}, "inhibitor_on_the_clean_surfaces": {"Ru(0001)": {"whole_molecule": {"held_by": "1 bond between its N and the face's Ru", "shortest_distances_Å": {"its N to the face's Ru": 2.35}, "its_most_stretched_bond": "Si–N, by 5%", "bader_charge_of_the_bound_molecule_e": 0.03, "binding_energy_eV": {"r²SCAN+rVV10": -1.45, "rev-vdW-DF2": -1.1, "optB88-vdW": -1.15, "spread": "0.35 eV (24%)"}, "vibrations": "calculated", "desorption": {"log10_prefactor_per_second_at_250_C": 18.7, "log10_rate_constant_per_second": {"r²SCAN+rVV10": [1.7, 5.0, 7.2], "rev-vdW-DF2": [5.9, 8.4, 10.0], "optB88-vdW": [5.3, 7.9, 9.6], "spread": [4.2, 3.4, 2.8]}}}, "fastest_reaction_by_r²SCAN+rVV10_at_250_C": {"equation": "SiMe₃(NMe₂) → C₅H₁₄NSi* + H*, by C–H scission", "doubts": ["Some of these results are doubtful; see the notes after them."], "sort": "scission of one of its C–H bonds", "lengths_at_its_top_Å": {"C–H, parting": 1.45}, "bader_charge_of_the_gas's_atoms_at_its_end_e": -0.6, "reaction_energy_eV": {"r²SCAN+rVV10": -2.25, "rev-vdW-DF2": -1.81, "optB88-vdW": -1.68, "spread": "0.57 eV (25%)"}, "vibrations": "calculated", "log10_prefactor_per_second_at_250_C": 12.0, "notes_on_the_results": {"doubts": ["Its reaction energy is that of a lower form of the product, to which no way was calculated."]}}, "other_reactions": [{"equation": "SiMe₃(NMe₂) → SiMe₃* + NMe₂*", "doubts": ["Some of these results are doubtful; see the notes after them."], "r²SCAN+rVV10": {"reaction_energy_eV": -2.14}, "notes_on_the_results": {"doubts": ["No path was found.", "On its path the molecule comes near its periodic image, so the values include that contact.", "Its reaction energy is that of a lower form of the product, to which no way was calculated."]}}]}, "HfO₂": {"cell": "1.19 nm², 105 atoms before the gas, 1×1 k-points and 540 eV", "whole_molecule": {"held_by": "1 bond between its N and the face's Hf", "shortest_distances_Å": {"its N to the face's Hf": 2.73}, "its_most_stretched_bond": "Si–N, by 4%", "bader_charge_of_the_bound_molecule_e": 0.02, "binding_energy_eV": {"r²SCAN+rVV10": -1.17, "rev-vdW-DF2": -0.89, "optB88-vdW": -1.18, "HSE06-D3(BJ)": -1.27, "ωB97M-V": -1.31, "spread": "0.42 eV (36%)"}, "vibrations": "calculated", "desorption": {"log10_prefactor_per_second_at_250_C": 19.3, "log10_rate_constant_per_second": {"r²SCAN+rVV10": [6.9, 9.3, 10.9], "rev-vdW-DF2": [10.4, 12.1, "at once"], "optB88-vdW": [6.9, 9.3, 10.9], "HSE06-D3(BJ)": [5.8, 8.4, 10.1], "ωB97M-V": [5.3, 8.0, 9.8], "spread": [5.1, 4.1, null]}}}, "fastest_reaction_by_r²SCAN+rVV10_at_250_C": {"equation": "O–H* + SiMe₃(NMe₂) → O–SiMe₃* + HNMe₂", "sort": "exchange of its NMe₂ with the face's O–H", "lengths_at_its_top_Å": {"O–H, parting": 1.67, "H–N, forming": 1.04, "Si–O, forming": 1.85}, "reaction_energy_with_the_by_product_in_the_gas_eV": {"r²SCAN+rVV10": -0.96, "rev-vdW-DF2": -0.85, "optB88-vdW": -0.94, "HSE06-D3(BJ)": -1.02, "ωB97M-V": -0.95, "spread": "0.17 eV (18%)"}, "desorption_barrier_of_the_by_product_eV": {"r²SCAN+rVV10": 0.95, "rev-vdW-DF2": 0.84, "optB88-vdW": 1.01, "HSE06-D3(BJ)": 0.97, "ωB97M-V": 0.93, "spread": "0.17 eV (18%)"}, "vibrations": "calculated", "log10_prefactor_per_second_at_250_C": 11.8}, "other_reactions": [{"equation": "SiMe₃(NMe₂) → SiMe₃* + NMe₂*, with further changes of bonds", "doubts": ["Some of these results are doubtful; see the notes after them."], "r²SCAN+rVV10": {"reaction_energy_eV": -1.41}, "notes_on_the_results": {"doubts": ["Bonds other than its own changed too, and the energies include that.", "Its reaction energy is that of a lower form of the product, to which no way was calculated."]}}]}}, "inhibitor_layers": {"Ru(0001)": {"form": "a layer of SiC₅H₁₄N from SiMe₃(NMe₂), held by C–Ru and N–Ru bonds (SiMe₃(NMe₂) → SiC₅H₁₄N* + ½ H₂)", "molecules_in_the_cell": 3, "molecules_per_nm2": 1.9, "height_Å": 5.4, "bonds_to_the_face": {"C–Ru": {"for_each_molecule": 3.0, "mean_Å": 2.33}, "N–Ru": {"for_each_molecule": 1.0, "mean_Å": 2.34}}, "share_of_the_face_hidden_from_above": 0.8, "widest_opening_from_above_Å": 1.8, "widest_opening_with_one_missing_Å": 7.6, "energy_of_adding_the_first_eV": {"r²SCAN+rVV10": -1.65, "rev-vdW-DF2": -1.35, "optB88-vdW": -1.29, "spread": "0.36 eV (22%)"}, "loss_by_heat": {"equation": "C₅H₁₄NSi* → CH₂* + C₄H₁₂NSi*", "doubts": ["Only the scission of one of each molecule's Si–C bonds was searched. Its other bonds may part far sooner.", "Some of these results are doubtful; see the notes after them."], "reaction_energy_eV": {"r²SCAN+rVV10": -0.73, "rev-vdW-DF2": -0.68, "optB88-vdW": -0.59, "spread": "0.14 eV (19%)"}, "vibrations": "calculated and estimated", "log10_rate_of_crossing_its_top_per_molecule_per_second": {"r²SCAN+rVV10": [10.1, 10.6, 11.0], "rev-vdW-DF2": [10.3, 10.8, 11.1], "optB88-vdW": [9.4, 10.1, 10.5], "spread": [0.9, 0.7, 0.6]}, "notes_on_the_results": {"doubts": ["By r²SCAN+rVV10 at 250 °C its product mostly falls back, so its rate of crossing is an upper limit on its decomposing by this path.", "Another proposed path, which might be lower, came to nothing in DFT.", "In C₅H₁₄NSi* → CH₂* + C₄H₁₂NSi* nothing was followed to the gas. Its products were reached by no joined path, and may still lie far above their lowest places. So the molecule may decompose nearly as fast as it crosses that top.", "Its reaction energy is that of a lower form of the product, to which no way was calculated."]}}, "loss_by_H₂O": {"equation": "C₅H₁₄NSi* + H₂O → SiMe₃(NMe₂) + OH*", "doubts": ["Some of these results are doubtful; see the notes after them."], "reaction_energy_with_the_by_product_in_the_gas_eV": {"r²SCAN+rVV10": 0.86, "rev-vdW-DF2": 0.68, "optB88-vdW": 0.64, "spread": "0.22 eV (26%)"}, "the_same_with_the_product_settled_to_a_lower_form_which_the_rates_do_not_use_eV": {"r²SCAN+rVV10": 0.73, "rev-vdW-DF2": 0.61, "optB88-vdW": 0.6, "spread": "0.13 eV (18%)"}, "vibrations": "calculated", "log10_rate_per_molecule_per_second": {"r²SCAN+rVV10": [-1.7, -0.8, -0.2], "rev-vdW-DF2": [-3.2, -2.1, -1.3], "optB88-vdW": [-2.2, -1.3, -0.6], "spread": [1.5, 1.3, 1.1]}, "notes_on_the_results": {"doubts": ["The layer is crowded, in that its weakest molecule gains 0.4 eV less than a lone one in r²SCAN+rVV10. Any one molecule's loss can relieve that, so a fast loss may only thin the layer."]}}}, "HfO₂": {"height_Å": 3.5, "bonds_to_the_face": {"Si–O": {"for_each_molecule": 1.0, "mean_Å": 1.66}}, "share_of_the_face_hidden_from_above": 0.76, "widest_opening_from_above_Å": 3.5, "widest_opening_with_one_missing_Å": 5.1, "face's_protons_left_in_the_cell": {"O–H": 5}, "energy_of_adding_the_first_eV": {"r²SCAN+rVV10": -1.02, "rev-vdW-DF2": -0.89, "optB88-vdW": -1.01, "HSE06-D3(BJ)": -1.08, "ωB97M-V": -1.03, "spread": "0.19 eV (19%)"}, "loss_by_heat": {"equation": "C₃H₉OSi* + H* → C₃H₁₀OSi", "note": "In r²SCAN+rVV10 its top is crossed far faster than this, and the rate is set by the escape of what leaves.", "reaction_energy_with_the_by_product_adsorbed_eV": {"r²SCAN+rVV10": 0.79, "rev-vdW-DF2": 0.72, "optB88-vdW": 0.72, "HSE06-D3(BJ)": 0.78, "ωB97M-V": 0.82, "spread": "0.10 eV (13%)"}, "reaction_energy_with_the_by_product_in_the_gas_eV": {"r²SCAN+rVV10": 2.28, "rev-vdW-DF2": 2.02, "optB88-vdW": 2.25, "HSE06-D3(BJ)": 2.31, "ωB97M-V": 2.36, "spread": "0.34 eV (15%)"}, "vibrations": "calculated", "log10_rate_per_molecule_per_second": {"r²SCAN+rVV10": [-7.8, -2.8, 0.5], "rev-vdW-DF2": [-4.7, -0.3, 2.6], "optB88-vdW": [-7.4, 0.8], "HSE06-D3(BJ)": [-8.2, -3.1, 0.3], "ωB97M-V": [-8.7, -3.6, -0.1]}}, "loss_by_H₂O": {"equation": "C₃H₉OSi* + H₂O → C₃H₁₀OSi + OH*", "reaction_energy_with_the_by_product_in_the_gas_eV": {"r²SCAN+rVV10": 0.47, "rev-vdW-DF2": 0.45, "optB88-vdW": 0.6, "HSE06-D3(BJ)": 0.62, "ωB97M-V": 0.55, "spread": "0.17 eV (36%)"}, "vibrations": "calculated", "log10_rate_per_molecule_per_second": {"r²SCAN+rVV10": [0.6, 1.0, 1.1], "rev-vdW-DF2": [0.1, 0.3, 0.5], "optB88-vdW": [0.1, 0.5, 0.7], "HSE06-D3(BJ)": [-0.7, -0.3, 0.0], "ωB97M-V": [-0.4, 0.3, 0.5], "spread": [1.3, 1.3, 1.1]}}}}, "precursor_on_a_full_layer": {"Ru(0001)": {"note": "These take the layer as given, though r²SCAN+rVV10 doesn't show it to stay at 150 or 250 or 350 °C.", "cell": "1.57 nm², with 163 atoms in the slab and its layer, 2×2 k-points and a cutoff of 510 eV", "whole_molecule": {"held_by": "no bond or hydrogen bond, going by distances", "shortest_distances_Å": {"its H to an inhibitor's C": 2.58}, "height_of_its_Hf_above_the_undisturbed_layer's_highest_heavy_atom_Å": 3.3, "bader_charge_of_the_bound_molecule_e": 0.0, "binding_energy_eV": {"r²SCAN+rVV10": -0.71, "rev-vdW-DF2": -0.61, "optB88-vdW": -0.88, "spread": "0.27 eV (38%)"}, "vibrations": "estimated", "desorption": {"log10_rate_constant_per_second": {"r²SCAN+rVV10": ["at once", "at once", "at once"], "rev-vdW-DF2": ["at once", "at once", "at once"], "optB88-vdW": [11.3, 13.0, "at once"]}}}, "fastest_reaction_by_r²SCAN+rVV10_at_250_C": {"equation": "Hf(NEtMe)₄ → C₁₂H₃₁HfN₄* + H*, by C–H scission", "doubts": ["Some of these results are doubtful; see the notes after them."], "sort": "scission of one of its C–H bonds", "lengths_at_its_top_Å": {"C–H, parting": 1.53}, "reaction_energy_eV": {"r²SCAN+rVV10": -0.85, "rev-vdW-DF2": -0.52, "optB88-vdW": -0.8, "spread": "0.33 eV (39%)"}, "vibrations": "estimated", "log10_prefactor_per_second_at_250_C": 12.6, "notes_on_the_results": {"doubts": ["By r²SCAN+rVV10 at 250 °C its H could return within a second, so its rate holds only if that H is carried off.", "Its saddle wasn't followed down to the reactants and the products.", "The search moved inhibitors by up to 3.2 Å across the face, and the energies include that. No barrier to those moves was calculated, so the layer may block more than this shows."]}}}, "HfO₂": {"note": "These take the layer as given, though r²SCAN+rVV10 doesn't show it to stay at 350 °C.", "cell": "1.19 nm², with 141 atoms in the slab and its layer, 1×1 k-points and a cutoff of 540 eV", "not_searched": ["The clean face's reaction Hf(NEtMe)₄ → Hf(NEtMe)₃* + NEtMe* wasn't searched here."], "whole_molecule": {"held_by": "no bond or hydrogen bond, going by distances", "shortest_distances_Å": {"its C to the face's H": 2.45}, "height_of_its_Hf_above_the_undisturbed_layer's_highest_heavy_atom_Å": 1.4, "bader_charge_of_the_bound_molecule_e": 0.01, "binding_energy_eV": {"r²SCAN+rVV10": -0.97, "rev-vdW-DF2": -0.81, "optB88-vdW": -1.31, "HSE06-D3(BJ)": -1.08, "ωB97M-V": -1.13, "spread": "0.50 eV (52%)"}, "vibrations": "estimated", "desorption": {"log10_prefactor_per_second_at_250_C": 20.4, "log10_rate_constant_per_second": {"r²SCAN+rVV10": [10.2, 12.2, "at once"], "rev-vdW-DF2": [12.2, "at once", "at once"], "optB88-vdW": [6.2, 8.9, 10.8], "HSE06-D3(BJ)": [8.9, 11.1, 12.6], "ωB97M-V": [8.3, 10.6, 12.2], "spread": [6.0, null, null]}}}, "other_reactions": [{"equation": "Hf(NEtMe)₄ → HfC₁₂H₃₂N₄(H)*, with what it took from the face in brackets", "doubts": ["Some of these results are doubtful; see the notes after them."], "r²SCAN+rVV10": {"reaction_energy_eV": -0.58}, "notes_on_the_results": {"doubts": ["At 250 °C its product mostly falls back.", "Its saddle wasn't followed down to the reactants and the products.", "Its product has a HfC₁₂H₃₃N₄ with no bond to the face or the layer. Whether that would stay wasn't calculated."]}}, {"equation": "O–[C₃H₉Si]* + Hf(NEtMe)₄ → O–Hf(NEtMe)₃* + [C₃H₉Si]NEtMe, where the inhibitor's group is in square brackets", "doubts": ["Some of these results are doubtful; see the notes after them."], "r²SCAN+rVV10": {"reaction_energy_with_the_by_product_in_the_gas_eV": -0.58}, "notes_on_the_results": {"doubts": ["Other bonds changed too, or an inhibitor was pushed up, and the energies include that."]}}]}}, "precursor_on_a_layer_with_one_molecule_missing": {"Ru(0001)": {"note": "These take the layer as given, though r²SCAN+rVV10 doesn't show it to stay at 150 or 250 or 350 °C.", "cell": "1.57 nm², with 142 atoms in the slab and its layer, 2×2 k-points and a cutoff of 510 eV", "doubts": ["Some of these results are doubtful; see the notes after them."], "not_searched": ["No further reaction was searched, since in the learned potential the precursor reacts freely with the face itself."], "whole_molecule": {"held_by": "bonding of its Hf to the face's Ru and bonding of its N to the face's Ru", "shortest_distances_Å": {"its Hf to the face's Ru": 2.83}, "height_of_its_Hf_above_the_undisturbed_layer's_highest_heavy_atom_Å": -2.1, "bader_charge_of_the_bound_molecule_e": 0.0, "binding_energy_eV": {"r²SCAN+rVV10": -2.83, "rev-vdW-DF2": -2.13, "optB88-vdW": -2.33, "spread": "0.70 eV (25%)"}, "vibrations": "estimated", "desorption": {"log10_prefactor_per_second_at_250_C": 25.0, "log10_rate_constant_per_second": {"r²SCAN+rVV10": [-8.0, -1.7, 2.6], "rev-vdW-DF2": [0.3, 5.0, 8.2], "optB88-vdW": [-2.2, 3.1, 6.6], "spread": [8.3, 6.7, 5.6]}}}, "fastest_reaction_by_r²SCAN+rVV10_at_250_C": {"equation": "Hf(NEtMe)₄ → C₁₂H₃₁HfN₄* + H*, by C–H scission", "doubts": ["Some of these results are doubtful; see the notes after them."], "sort": "scission of one of its C–H bonds", "lengths_at_its_top_Å": {"C–H, parting": 1.51}, "reaction_energy_eV": {"r²SCAN+rVV10": -3.27, "rev-vdW-DF2": -2.53, "optB88-vdW": -2.6, "spread": "0.74 eV (23%)"}, "vibrations": "estimated", "log10_prefactor_per_second_at_250_C": 13.2, "notes_on_the_results": {"doubts": ["Its saddle wasn't followed down to the reactants and the products.", "The search moved inhibitors by up to 1.5 Å across the face, and the energies include that. No barrier to those moves was calculated, so the layer may block more than this shows."]}}, "notes_on_the_results": {"doubts": ["The search moved inhibitors by up to 1.5 Å across the face, and the energies include that. No barrier to those moves was calculated, so the layer may block more than this shows."]}}, "HfO₂": {"note": "These take the layer as given, though r²SCAN+rVV10 doesn't show it to stay at 350 °C.", "cell": "1.19 nm², with 129 atoms in the slab and its layer, 1×1 k-points and a cutoff of 540 eV", "doubts": ["Some of these results are doubtful; see the notes after them."], "not_searched": ["The clean face's reaction Hf(NEtMe)₄ → Hf(NEtMe)₃* + NEtMe* wasn't searched here."], "whole_molecule": {"held_by": "no bond or hydrogen bond, going by distances", "shortest_distances_Å": {"its H to the face's Hf": 3.14}, "height_of_its_Hf_above_the_undisturbed_layer's_highest_heavy_atom_Å": 0.4, "bader_charge_of_the_bound_molecule_e": 0.01, "binding_energy_eV": {"r²SCAN+rVV10": -1.21, "rev-vdW-DF2": -1.02, "optB88-vdW": -1.57, "HSE06-D3(BJ)": -1.41, "ωB97M-V": -1.4, "spread": "0.55 eV (45%)"}, "vibrations": "estimated", "desorption": {"log10_prefactor_per_second_at_250_C": 20.4, "log10_rate_constant_per_second": {"r²SCAN+rVV10": [7.4, 9.9, 11.6], "rev-vdW-DF2": [9.6, 11.7, 13.1], "optB88-vdW": [3.1, 6.4, 8.7], "HSE06-D3(BJ)": [5.0, 8.0, 10.0], "ωB97M-V": [5.1, 8.1, 10.0], "spread": [6.5, 5.3, 4.4]}}}, "fastest_reaction_by_r²SCAN+rVV10_at_250_C": {"equation": "O–H* + Hf(NEtMe)₄ → O–Hf(NEtMe)₃* + HNEtMe", "sort": "exchange of its NEtMe with the face's O–H", "lengths_at_its_top_Å": {"O–H, parting": 1.15, "H–N, forming": 1.45, "Hf–O, forming": 2.16}, "reaction_energy_with_the_by_product_in_the_gas_eV": {"r²SCAN+rVV10": -1.97, "rev-vdW-DF2": -1.52, "optB88-vdW": -2.01, "HSE06-D3(BJ)": -2.14, "ωB97M-V": -2.21, "spread": "0.69 eV (35%)"}, "desorption_barrier_of_the_by_product_eV": "The products lie under 0.1 eV higher apart than where the path ended, which may be a strained state.", "vibrations": "calculated and estimated", "log10_prefactor_per_second_at_250_C": 8.0}, "other_reactions": [{"equation": "Hf(NEtMe)₄ → HfC₁₂H₃₂N₄(H)*, with what it took from the face in brackets", "doubts": ["Some of these results are doubtful; see the notes after them."], "r²SCAN+rVV10": {"reaction_energy_eV": -1.03}, "notes_on_the_results": {"doubts": ["At 250 °C its product mostly falls back.", "Its product has a HfC₁₂H₃₃N₄ with no bond to the face or the layer. Whether that would stay wasn't calculated.", "Other bonds changed too, or an inhibitor was pushed up, and the energies include that."]}}, {"equation": "O–[C₃H₉Si]* + Hf(NEtMe)₄ → O–Hf(NEtMe)₃* + [C₃H₉Si]NEtMe, where the inhibitor's group is in square brackets, and the product has changes beyond this equation (1 N–H bond formed with the surface's H)", "doubts": ["Some of these results are doubtful; see the notes after them."], "r²SCAN+rVV10": {"reaction_energy_with_the_by_product_in_the_gas_eV": -0.71}, "notes_on_the_results": {"doubts": ["Other bonds changed too, or an inhibitor was pushed up, and the energies include that."]}}], "notes_on_the_results": {"doubts": ["The bound precursor comes within 2.5 Å of its periodic image, so its energy includes that contact."]}}}, "comparison": {"about": "These are calculated steps on ideal slabs, and no forecast of whether or where a film grows, even where the methods agree. A rule that we built on such steps called 22 of 50 published cases of selective deposition rightly (44%), where always saying “no selectivity” gets 25. What follows comes from the same states as the rates above. The precursor's uptake is how often an empty site gains it for at least a second. Where the bound molecule stays that long, every collision is assumed to count, less any that a calculated saddle before that state turns back. Otherwise it's the collisions times the chance of its likeliest reaction that leaves its central atom there. It has a range where a product can fall back or carry that atom off, or where the whole molecule, if it ignored its neighbours, would fill most sites but leaves within a second, as the further step that uses that state up takes a second or no time. Where r²SCAN+rVV10 has a by-product leave within that second, its calculated exit is the further step, and gives no range. By our own criterion the inhibitor stays where a lone molecule takes the layer's form within 100 s at 100 Pa, and then can't return to the gas within a second. A form that loses an H to a metal, or an acidic one to a bare metallic nitride's N or a metal's adsorbed O (whose hop to the metal is assumed), stays instead unless it's over 0.2 eV uphill in free energy, with that H adsorbed or gone as H₂ at 0.1 Pa, and always where we lack the H's energy. The layer is then taken to be complete, unless heat removes one of its molecules, or takes one over the top of a scission on a metal (other than a β hydrogen's), within a second, which may only thin it, and the precursor then has no rate. Nor has it where a form that wouldn't last crosses such a top, or loses one of two fragments other than H, sooner than it returns to the gas. Otherwise, where no form stays the surface is taken to be clean, though a few molecules may still break there, and where only another form does, whose layer wasn't calculated, the precursor has no rate. A layer is full by our own cut-off on what a further molecule gains, and a missing molecule's site is as it was before the inhibitor came. Further bonds, cross-links and reactions of a molecule's leftover ligands are left out, and only a few sorts of loss were searched. A form that has given off a by-product is assumed not to return, though on a hydroxylated oxide it might, by taking a neighbouring OH's proton.", "the_inhibitor's_fate": {"Ru(0001)": {"note": "These leave out a possible way of decomposing, which wasn't searched.", "r²SCAN+rVV10": ["thins or decomposes", "thins or decomposes", "thins or decomposes"], "rev-vdW-DF2": ["thins or decomposes", "thins or decomposes", "thins or decomposes"], "optB88-vdW": ["thins or decomposes", "thins or decomposes", "thins or decomposes"]}, "HfO₂": {"r²SCAN+rVV10": ["stays", "stays", "thins or decomposes"], "rev-vdW-DF2": ["stays", "stays", "thins or decomposes"], "optB88-vdW": ["stays", "stays", "thins or decomposes"], "HSE06-D3(BJ)": ["stays", "stays", "thins or decomposes"], "ωB97M-V": ["stays", "stays", "stays"]}}, "log10_of_the_precursor's_uptake_on_Ru(0001)_over_that_on_HfO₂": {"without the inhibitor": {"r²SCAN+rVV10": [0.0, 0.0, 0.0], "rev-vdW-DF2": [0.0, 0.0, 0.0], "optB88-vdW": [0.0, 0.0, 0.0], "spread": [0.0, 0.0, 0.0]}}, "at_250_C": {"the inhibitor": "By r²SCAN+rVV10, on Ru(0001) the inhibitor thins or decomposes, and on HfO₂ it stays. On Ru(0001) heat breaks up a better-held molecule of the layer in very roughly 10^-11 s (C₅H₁₄NSi* → CH₂* + C₄H₁₂NSi*, -0.7 eV), though its fragments may rejoin. What that leaves can differ from the calculated gap. On Ru(0001) H₂O removes a better-held molecule of the layer in about 10^1 s (C₅H₁₄NSi* + H₂O → SiMe₃(NMe₂) + OH*, +0.9 eV), which may only thin it, as it's crowded. What that leaves can differ from the calculated gap. On HfO₂ heat removes a better-held molecule of the layer in about 10^3 s (C₃H₉OSi* + H* → C₃H₁₀OSi, +2.3 eV). What that leaves can differ from the calculated gap. On HfO₂ H₂O removes a better-held molecule of the layer in about 10^-1 s (C₃H₉OSi* + H₂O → C₃H₁₀OSi + OH*, +0.5 eV). What that leaves can differ from the calculated gap. On HfO₂ one more molecule would still lower the free energy, by about 0.8 eV, so a real layer is probably denser, and may block better. The film's own surface is like HfO₂, so in this model further doses of the inhibitor would fare on the film as they do there.", "without the inhibitor": "By r²SCAN+rVV10, on Ru(0001) the precursor binds by 3.9 eV and stays, and is assumed to be taken up at every collision, which is an upper limit, as any barrier on its way in is left out. On HfO₂ the precursor is taken up by reacting (O–H* + Hf(NEtMe)₄ → O–Hf(NEtMe)₃* + HNEtMe), at about 10^4 s⁻¹. Its calculated uptake is within tenfold on the two by all 3 methods. It's over 1 s⁻¹ on both by all 3 methods."}}, "run_times": {"about": "Measured hours of all the calculations that this pair draws on, most of which other records share. A card is a GPU.", "programs": ["dft", "dft", "PET-MAD-S 1.6.0", "dft-python", "simple-dftd3 1.7"], "r²SCAN+rVV10": {"core_hours": 2440.02}, "rev-vdW-DF2": {"core_hours": 185.89}, "optB88-vdW": {"core_hours": 204.17}, "HSE06-D3(BJ)": {"core_hours": 13.72, "card_hours": 0.41}, "ωB97M-V": {"core_hours": 36.06, "card_hours": 0.94}, "searches, and other runs": {"core_hours": 854.22, "card_hours": 0.37}}}